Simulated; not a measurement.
{"formula": "La3Zn3Si2", "space_group": "Cmcm", "property": "relaxed structure and formation energy", "method": {"name": "r²SCAN", "program": "dft", "known_error": "On alloys and other crystals with few anions or none in our tests, it missed measured formation enthalpies by 0.05 eV per atom and volumes by 1.5% on average. Its competing phases and elements may have used any of our builds. Put on one zero, their energies agreed within 0.13 meV per atom in nine of ten, but about one magnetic run in fifty ended in another state."}, "notes": ["The hull is built from a list of measured and predicted phases of these elements, in the same method. Most of those were relaxed by a learned potential and then loosely by DFT, which in a few left the potential's cell as it was.", "The states at the Fermi level are averaged over about 0.1 eV.", "A label such as La1 counts that element's sites, in the structure's order.", "The formation energy is relative to double hcp La, hcp Zn and diamond Si.", "Our list of phases has no other structure of this formula, so none was compared."], "values": {"formation_energy_eV_per_atom": -0.594, "energy_above_hull_meV_per_atom": 41, "cohesive_energy_eV_per_atom": 3.79, "band_gap_eV": 0.0, "states_at_fermi_level_per_eV_per_atom": 0.52, "unenhanced_sommerfeld_coefficient_mJ_per_K2_per_mol_of_atoms": 1.24, "density_g_per_cm3": 5.78, "volume_Å3_per_atom": 24.05, "magnetic_order": "none", "dimensions_of_bonding": 3, "is_polar": false, "nearest_neighbours_Å": {"Zn–Zn": 2.41, "Zn–Si": 2.46, "La–Zn": 3.13, "La–Si": 3.17}, "neighbours": {"La1": "5 Zn (2 at 3.13, 1 at 3.25 and 2 at 3.30 Å), 4 Si at 3.17 Å and 4 La at 4.03 Å", "La2": "4 Si (2 at 3.19, 1 at 3.29 and 1 at 3.45 Å), 7 Zn at 3.22 to 3.41 Å and 2 La at 4.03 Å", "Zn1": "2 Si at 2.58 Å (110° apart) and 7 La (1 at 3.25, 2 at 3.30 and 4 at 3.39 Å)", "Zn2": "1 Zn at 2.41 Å, 2 Si at 2.46 Å and 6 La at 3.13 to 3.41 Å", "Si": "3 Zn (2 at 2.46 and 1 at 2.58 Å) and 6 La at 3.17 to 3.45 Å"}, "lowest_mixture_of_other_formulas": [{"formula": "La3Zn2Si2", "space_group": "Immm", "share_of_atoms": 0.438, "formation_energy_eV_per_atom": -0.66, "structure_is_by_analogy": true}, {"formula": "LaZnSi", "space_group": "P6_3/mmc", "share_of_atoms": 0.375, "formation_energy_eV_per_atom": -0.723, "structure_is_by_analogy": true}, {"formula": "LaZn2", "space_group": "Imma", "share_of_atoms": 0.188, "formation_energy_eV_per_atom": -0.4, "structure_is_from": "the Materials Project"}], "energy_above_that_mixture_meV_per_atom": 41}, "structure": {"cell": {"a": 4.199, "b": 11.594, "c": 15.804}, "sites": [["La", "4c", 0, 0.0522, 0.25], ["La", "8f", 0, 0.349, 0.0916], ["Zn", "4c", 0, 0.772, 0.25], ["Zn", "8f", 0, 0.0749, 0.0528], ["Si", "8f", 0, 0.3552, 0.6164]], "relaxed_in": "r²SCAN", "before_relaxation": {"source": "a calculated one from the Alexandria database", "space_group": "Cmcm", "cell": {"a": 4.212, "b": 11.559, "c": 15.847}, "sites": [["La", "4c", 0, 0.0596, 0.25], ["La", "8f", 0, 0.3526, 0.0911], ["Zn", "4c", 0, 0.7802, 0.25], ["Zn", "8f", 0, 0.0774, 0.053], ["Si", "8f", 0, 0.3502, 0.6163]]}}, "notes_on_the_results": {"notes": ["DFT reaches this structure both by itself and after a learned potential has taken the relaxation's first steps. No distortion of lower symmetry was looked for, except any that an order of spins or orbitals brings, so the crystal may be unstable against one.", "No lower state came from starting with parallel or opposed spins. The first, coarse run had moments, which died in the relaxation."]}, "run_times": {"relaxation_and_ground_state": ["The learned potential PET-MAD, first guess at the structure, which DFT may not use (16 atoms): 12 s on 4 vCPUs (AMD EPYC).", "r²SCAN single point, 3 runs (16 atoms): from 20 s (96 k-points, light settings) to 38 s (24 k-points, spin-polarised) on 4 vCPUs (AMD EPYC), summing to 93 s.", "r²SCAN single point, 9 runs: from 13 s (16 atoms, 96 k-points, spin-polarised, light settings) to 49 s (32 atoms, 48 k-points, spin-polarised, light settings) on 16 vCPUs (AMD EPYC), summing to 4.0 min.", "r²SCAN relaxation, 4 runs (16 atoms, spin-polarised): from 28 s (40 k-points, 4 steps) to 80 s (120 k-points, 7 steps) on 16 vCPUs (AMD EPYC), summing to 3.5 min.", "r²SCAN single point with band energies (16 atoms, 180 k-points, bands at 130 k-points): 26 s on 16 vCPUs (AMD EPYC).", "Together these used 2.2 vCPU-hours."]}}